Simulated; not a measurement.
{"formula": "MnTi5N6", "space_group": "C2/m", "property": "magnetic moments under pressure", "method": {"name": "r²SCAN, from cells of slightly less and more volume with the shape and atoms relaxed, at 0 K", "program": "dft", "known_error": "In our tests of r²SCAN on three strongly magnetic metals, the net moment's fall with pressure was within 12% of the measured one in two of them, but three times too small in YFe₂, and in 29 crystals whose d ln m/d ln V was 1 or more, another meta-GGA found no magnetic order in half, and typically differed by a factor of two in the rest."}, "notes": ["The remaining notes are on the crystal's structure and ground state.", "r²SCAN can give a metal moments that are too large, or that the real one lacks, and can choose the wrong order."], "values": {"log_moment_slope_with_log_volume": 0.55, "hydrostatic_bulk_modulus_GPa": 271}, "structure": {"cell": {"a": 5.204, "b": 9.005, "c": 5.204, "beta": 109.53}, "sites": [["Mn", "2a", 0, 0, 0], ["Ti", "2d", 0, 0.5, 0.5], ["Ti", "4g", 0, 0.3344, 0], ["Ti", "4h", 0, 0.162, 0.5], ["N", "4i", 0.2547, 0, 0.7485], ["N", "8j", 0.2449, 0.3302, 0.7439]], "relaxed_in": "r²SCAN", "starting_structure": "a calculated one from the Alexandria database"}, "ground_state": {"method": "r²SCAN", "program": "dft", "energy_above_hull_meV_per_atom": 23, "magnetic_order": "antiferromagnetic"}, "notes_on_the_results": {"notes": ["With 2% less and more volume (steps of 0.02 in ln V), and the shape and atoms relaxed, in the same magnetic order, the pressure changes by +5.64 and −5.20 GPa, which is a bulk modulus of 271 GPa. Each 1% of volume changes a by 0.34%, b by 0.33% and c by 0.34%, and the angles too.", "The integral of the spin density's size, which is 0.39 μB per atom, changes by −1.14% when squeezed and by +1.06% when stretched, so d ln m/d ln V is 0.55."]}, "run_times": {"this_property": ["r²SCAN relaxation in a fixed cell, 7 runs (48 atoms, 192 k-points, spin-polarised): from 2.3 min to 10 min (both of those: 3 steps) on 16 vCPUs, summing to 38 min."]}}